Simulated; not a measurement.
{"reaction": "[Ti(OH)₄(H₂O)₂] + C₆H₉N₃O₂ ⇌ [Ti(C₆H₈N₃O₂)(OH)₃] + 3 H₂O", "what": "Exchange of hydroxide, oxide or water for C₆H₉N₃O₂, to give Ti(IV) with 1 × L-histidinate, at a net charge of 0", "ligand": {"name": "L-histidinate", "as_a_neutral_molecule": "C₆H₉N₃O₂", "SMILES_without_its_movable_protons,_and_with_its_donors_numbered": "[NH2:1][C@@H](Cc1c[n-:5]c[n:4]1)C([O-:2])=[O:3]"}, "about": "An equilibrium in water at 25 °C and infinite dilution, of the sort that decides what wet etches, cleans and polishes dissolve and keep in solution. A complex here has one central atom, and is given in its lowest form found, with whatever number of bound waters that has. Ions and ligands are crossed to fill series, so many of these species would really precipitate, polymerise or react further, or form too slowly to be seen, and none of that is considered.", "series": ["Exchange of hydroxide, oxide or water for C₆H₉N₃O₂, to give M(IV) with 1 × L-histidinate, at a net charge of 0", "Exchange of hydroxide, oxide or water for L, with a charge of 0, to give Ti(IV) with 1 × L, at a net charge of 0", "Exchange of hydroxide, oxide or water for C₆H₉N₃O₂, to give Ti(IV) with n × L-histidinate, at a net charge of 0", "Exchange of hydroxide, oxide or water for C₆H₉N₃O₂, to give Ti(IV) with 1 × L-histidinate, at a net charge of q"], "method": {"solvent": "There are two models of the water, both inside a continuum. The fuller one gives each solute 12 explicit outer waters, beyond any that are bound to its centre. The other has no outer waters. The continuum has no hydrogen bonds, and hydrates small or highly charged ions too weakly, so without outer waters a reaction that neutralises charge is often too favourable by many powers of ten.", "structures": "The learned potential OrbMol-v2, with a cheap continuum and corrections from DFT, searched the number of bound waters, the donors, the protons' places, the shape and the conformation. The lowest forms were then relaxed in B3LYP-D4 by PySCF, in C-PCM water with SMD's radii, with def2-SVP on H to F, def2-TZVP on heavier atoms (less the main groups' f functions), and diffuse functions on N, chalcogens and halogens. They were ranked by their free energy in ωB97M-V, the main method, less 8 kJ/mol for each bound water, which is our estimate of its gain from outer waters. The lowest was given outer waters, as were any close second and any likely form with one or two more bound waters, which may last only among outer ones. The lowest of those was then taken, by that method and the potential's vibrations, or by DFT's own where those were in doubt. It's used in every method. The model with no outer waters uses the form from which that cluster was begun, which needn't be its own lowest. Except under its clusters, a species is described below as it is with no outer waters.", "outer_waters": "The learned potential searched about 250 arrangements of the outer waters on that form, and B3LYP-D4 relaxed the whole of the likeliest cluster in which the solute keeps its protons and ligands. Its vibrations are from one-sided differences of DFT's forces, less the potential's estimate of their anharmonic error. A solute X has the chemical potential of X(H₂O)₁₂, less that of (H₂O)₁₂ at a twelfth of the liquid's concentration. One minimum so stands for the liquid's many arrangements. Bound waters may come off as it relaxes, which leaves more than 12 outer ones, and those further ones are subtracted at water's own chemical potential. The solute's conformation isn't searched again among the waters, so it may keep an inner hydrogen bond that they would really open. A free ligand, or an ion with only water's ligands, usually has the mean of two or three independent searches. Any CCSD(T) value with outer waters is ωB97M-V's, plus what CCSD(T) changes in the reaction without them, in which each proton is for this counted as H₃O⁺ less H₂O. There is none if a species has another form among the waters.", "free_energies": "All methods share the terms for nuclear motion: a rigid rotor with B3LYP-D4's unscaled harmonic vibrations, from differences of its forces, with Grimme's free-rotor entropy for modes under about 100 cm⁻¹. Small imaginary wavenumbers, which waters' nearly free turns often give, count as real. The terms include the spin's multiplicity and the symmetry number, which for a complex and its clusters is that of its donors on the nearest ideal polyhedron, halved if it's chiral and its ligand isn't. A linear complex has the whole molecule's, if that is larger. Other forms, conformers and orbital degeneracy aren't counted. Solutes are at 1 mol/L, and water is the pure liquid.", "stand_ins": "So it searched again, with a closed-shell element standing in for the centre, for the outer waters of [Ti(OH)₄(H₂O)₂], and for the outer waters of [Ti(C₆H₈N₃O₂)(OH)₃]. DFT relaxed both results with the real element, and the second was taken if it was clearly lower or a new form.", "energies": "Final energies are single points by PySCF, in the def2-TZVPD basis with density fitting, in SMD's continuum of water at 25 °C, with SMD18's radii for Br and I and at least 2 Å for each metal. Elements past Kr have def2's scalar-relativistic core potentials, and there is no other relativity, no spin–orbit coupling and no counterpoise correction. The second continuum is C-PCM, with 1.2 times the van der Waals radii (1.32 Å for H, and at least 2.4 Å for metals) and no surface tensions. The values in a vacuum are on the same structures. There most ions with two or more negative charges don't bind their last electrons, which only the basis holds in.", "water": "With outer waters, a water molecule's chemical potential is the step from (H₂O)₁₂ to (H₂O)₁₃, by the means of about 16 searches of each. Without them, it's that of one molecule in the continuum, at 55.34 mol/L.", "properties": "Charges, spins and Wiberg's bond orders are of ωB97M-V's orbitals in SMD, in intrinsic atomic orbitals that are built on the free atoms' Hartree–Fock orbitals. The frontier levels are that calculation's too, where the lowest empty one is often a diffuse state, and the dipole is about the centre of mass.", "tests": "Of 464 species that were searched again with twice the starts, 13 came out over 14 kJ/mol lower with outer waters, which is 2.5 powers of ten in a constant, and 13 as much higher. The largest fall was 25 kJ/mol. Of 925 searches of outer waters on ions that had several, 1 ended over 25 kJ/mol above their middle one, or the lower of two. Such a stray is left out, but wouldn't be noticed in a complex with a ligand, which nearly always has only one. In 189 reactions with no outer waters, ωB97M-V/def2-QZVPPD was 2.9 kJ/mol from the main method on average (4.2% of their free energies' mean size). In 189 reactions with no outer waters, ωB97M-V by Psi4 was 0.9 kJ/mol from the main method on average (1.3% of their free energies' mean size).", "runs": "The runs below include those on rival forms, whose warnings needn't apply to the forms that are used."}, "results": [{"model": "with 12 outer waters", "equation": "[Ti(OH)₄(H₂O)₂] + C₆H₉N₃O₂ ⇌ [Ti(C₆H₈N₃O₂)(OH)₃] + 3 H₂O", "known_error": "We found too few measured constants of this sort to check it. As a rough guide, this is the check of our binding constants. Against 553 binding constants that were measured, or follow from measured constants, ωB97M-V's values with 12 outer waters were 2.5 powers of ten off on average (50% of their mean size), with a mean error of +1.8.", "scatter": "Independent searches of one solute's outer waters scatter by about 6 kJ/mol, which here is a standard deviation of about 1.4 in the value.", "log₁₀ K of exchange": {"ωB97M-V": 8.0, "PBE0-D3(BJ)": 9.6, "r²SCAN-D4": 6.8}, "agreement": "The 3 methods agree in sign, and span 2.8, or 35% of ωB97M-V's value. They share the structures and the model of the water, whose errors aren't in that spread."}, {"model": "with no outer waters", "equation": "[Ti(OH)₄(H₂O)₂] + C₆H₉N₃O₂ ⇌ [Ti(C₆H₈N₃O₂)(OH)₃] + 3 H₂O", "known_error": "We found too few measured constants of this sort to check it. As a rough guide, this is the check of our binding constants. Against 553 binding constants that were measured, or follow from measured constants, ωB97M-V's values with no outer waters were 9.3 powers of ten off on average (185% of their mean size), with a mean error of +9.3.", "log₁₀ K of exchange": {"ωB97M-V": 13.3, "PBE0-D3(BJ)": 13.6, "r²SCAN-D4": 11.2, "LC-ωPBE-D3(BJ)": 15.6}, "agreement": "The 4 methods agree in sign, and span 4.4, or 33% of ωB97M-V's value. They share the structures and the model of the water, whose errors aren't in that spread.", "in_another_continuum": {"ωB97M-V in C-PCM": 15.4}}], "free_energy's_parts_kJ_per_mol": {"ωB97M-V energy in a vacuum": -119.6, "ωB97M-V SMD solvation": 76.2, "B3LYP-D4 nuclear motion, with spin and symmetry": -32.5, "total with no outer waters": -75.9, "ωB97M-V change to the model with outer waters": 30.0, "total with 12 outer waters": -45.9}, "species": [{"species": "[Ti(OH)₄(H₂O)₂]", "spin": "singlet", "coordination_number": 6, "shape": "distorted octahedral", "opposite_each_other": ["H₂O and OH", "H₂O and OH", "OH and OH"], "bonds_to_the_centre": [{"donor": "OH", "B3LYP-D4_lengths_Å": [1.843, 1.851, 1.873, 1.9], "ωB97M-V_bond_orders": [0.96, 0.92, 0.86, 0.77]}, {"donor": "H₂O", "B3LYP-D4_lengths_Å": [2.32, 2.424], "ωB97M-V_bond_orders": [0.22, 0.17]}], "ωB97M-V_charges_e": {"Ti": 1.49, "OH, on average": -0.43, "H₂O, on average": 0.12}, "most_positive_proton": {"on": "O", "ωB97M-V_charge_e": 0.427, "B3LYP-D4_bond_length_Å": 0.97}, "ωB97M-V_levels_eV": {"highest filled": -10.737, "lowest empty": 0.595}, "ωB97M-V_dipole_D": 10.85, "ωB97M-V_SMD_solvation_energy_kJ_per_mol": -156.3, "B3LYP-D4_zero_point_energy_kJ_per_mol": 260.5, "symmetry_number": 2, "searched": {"relaxations by the learned potential": 264, "constitutions ranked by DFT": 17, "forms that DFT began to relax": 7}, "other_forms": [{"form": "[Ti(OH)₄]", "spin": "singlet", "shape": "tetrahedral", "donors": {"OH": 4}, "free_energy_above_it_with_no_outer_waters_kJ_per_mol": {"ωB97M-V": -23.2, "PBE0-D3(BJ)": -31.7, "r²SCAN-D4": -17.3, "LC-ωPBE-D3(BJ)": -33.4}}, {"form": "[Ti(OH)₄(H₂O)]", "spin": "singlet", "shape": "trigonal bipyramidal", "donors": {"OH": 4, "H₂O": 1}, "free_energy_above_it_with_no_outer_waters_kJ_per_mol": {"ωB97M-V": -15.1, "PBE0-D3(BJ)": -18.9, "r²SCAN-D4": -11.7, "LC-ωPBE-D3(BJ)": -19.8}}], "forms_compared_with_outer_waters": {"about": "Each is from its own search, and as DFT left it. Their free energies are by ωB97M-V and the learned potential's vibrations, and are unsure by about 10 kJ/mol. ", "forms": [{"form": "[Ti(OH)₄(H₂O)₂]", "spin": "singlet", "shape": "octahedral", "donors": {"OH": 4, "H₂O": 2}, "free_energy_kJ_per_mol": 0}, {"form": "[Ti(OH)₄(H₂O)]", "spin": "singlet", "shape": "trigonal bipyramidal", "donors": {"OH": 4, "H₂O": 1}, "free_energy_kJ_per_mol": 0}, {"form": "[Ti(OH)₄]", "spin": "singlet", "shape": "tetrahedral", "donors": {"OH": 4}, "free_energy_kJ_per_mol": 4}]}, "its_clusters_with_outer_waters": [{"hydrogen_bonds_given_to_the_outer_waters": 8, "hydrogen_bonds_taken_from_them": 6, "ωB97M-V_charge_on_them_e": 0.03, "B3LYP-D4_bonds_to_the_centre_Å": {"OH": [1.845, 1.846, 1.859, 1.969], "H₂O": [2.232, 2.536]}, "ωB97M-V_chemical_potential_less_that_with_no_outer_waters_kJ_per_mol": 7.1}, {"hydrogen_bonds_given_to_the_outer_waters": 6, "hydrogen_bonds_taken_from_them": 6, "ωB97M-V_charge_on_them_e": 0.01, "B3LYP-D4_bonds_to_the_centre_Å": {"OH": [1.823, 1.834, 1.872, 1.958], "H₂O": [2.372, 2.415]}, "ωB97M-V_chemical_potential_less_that_with_no_outer_waters_kJ_per_mol": -1.8}]}, {"species": "C₆H₉N₃O₂", "spin": "singlet", "the_ligands'_movable_protons_are_on": {"amine N": 1, "ring N (like atom 5)": 1}, "most_positive_proton": {"on": "N", "ωB97M-V_charge_e": 0.378, "B3LYP-D4_bond_length_Å": 1.027}, "ωB97M-V_most_negative_donor's_charge_e": -0.76, "ωB97M-V_levels_eV": {"highest filled": -8.819, "lowest empty": 1.035}, "ωB97M-V_dipole_D": 13.22, "ωB97M-V_SMD_solvation_energy_kJ_per_mol": -175.1, "B3LYP-D4_zero_point_energy_kJ_per_mol": 424.7, "symmetry_number": 1, "searched": {"relaxations by the learned potential": 440, "constitutions ranked by DFT": 13, "forms that DFT began to relax": 18}, "its_clusters_with_outer_waters": [{"hydrogen_bonds_given_to_the_outer_waters": 4, "hydrogen_bonds_taken_from_them": 5, "ωB97M-V_charge_on_them_e": -0.18, "ωB97M-V_chemical_potential_less_that_with_no_outer_waters_kJ_per_mol": -16.1}, {"hydrogen_bonds_given_to_the_outer_waters": 3, "hydrogen_bonds_taken_from_them": 5, "ωB97M-V_charge_on_them_e": -0.18, "ωB97M-V_chemical_potential_less_that_with_no_outer_waters_kJ_per_mol": -4.8}, {"hydrogen_bonds_given_to_the_outer_waters": 3, "hydrogen_bonds_taken_from_them": 5, "ωB97M-V_charge_on_them_e": -0.2, "ωB97M-V_chemical_potential_less_that_with_no_outer_waters_kJ_per_mol": -10.7}]}, {"species": "[Ti(C₆H₈N₃O₂)(OH)₃]", "spin": "singlet", "coordination_number": 6, "shape": "distorted octahedral", "opposite_each_other": ["OH and amine N of C₆H₈N₃O₂", "OH and carboxyl O of C₆H₈N₃O₂", "OH and ring N (like atom 4) of C₆H₈N₃O₂"], "bonds_to_the_centre": [{"donor": "carboxyl O of C₆H₈N₃O₂", "B3LYP-D4_lengths_Å": [2.066], "ωB97M-V_bond_orders": [0.43]}, {"donor": "amine N of C₆H₈N₃O₂", "B3LYP-D4_lengths_Å": [2.228], "ωB97M-V_bond_orders": [0.35]}, {"donor": "ring N (like atom 4) of C₆H₈N₃O₂", "B3LYP-D4_lengths_Å": [2.263], "ωB97M-V_bond_orders": [0.31]}, {"donor": "OH", "B3LYP-D4_lengths_Å": [1.837, 1.854, 1.86], "ωB97M-V_bond_orders": [0.97, 0.92, 0.91]}], "ωB97M-V_charges_e": {"Ti": 1.44, "C₆H₈N₃O₂": -0.26, "OH, on average": -0.39}, "the_ligands'_movable_protons_are_on": {"ring N (like atom 5)": 1}, "most_positive_proton": {"on": "O", "ωB97M-V_charge_e": 0.407, "B3LYP-D4_bond_length_Å": 0.968}, "ωB97M-V_levels_eV": {"highest filled": -8.938, "lowest empty": 0.602}, "ωB97M-V_dipole_D": 14.17, "ωB97M-V_SMD_solvation_energy_kJ_per_mol": -162.8, "B3LYP-D4_zero_point_energy_kJ_per_mol": 498.8, "symmetry_number": 1, "searched": {"relaxations by the learned potential": 264, "constitutions ranked by DFT": 32, "forms that DFT began to relax": 9}, "other_forms": [{"form": "[Ti(C₆H₈N₃O₂)(OH)₃(H₂O)]", "spin": "singlet", "shape": "octahedral", "donors": {"amine N of C₆H₈N₃O₂": 1, "carboxyl O of C₆H₈N₃O₂": 1, "H₂O": 1, "OH": 3}, "the_ligands'_movable_protons_are_on": {"ring N (like atom 5)": 1}, "free_energy_above_it_with_no_outer_waters_kJ_per_mol": {"ωB97M-V": 24.0, "PBE0-D3(BJ)": 21.8, "r²SCAN-D4": 16.3, "LC-ωPBE-D3(BJ)": 28.5}}], "B3LYP-D4_harmonic_wavenumbers_cm⁻¹": "51 59 85 113 133 163 177 187 197 221 227 229 235 263 273 285 306 338 345 435 454 468 505 533 583 598 614 638 642 651 667 680 696 722 797 832 857 895 928 950 998 1029 1065 1086 1112 1156 1162 1223 1231 1293 1327 1338 1365 1378 1398 1427 1488 1531 1596 1617 1662 3042 3095 3112 3284 3287 3480 3550 3600 3796 3809 3816", "B3LYP-D4_atoms_Å": "Ti 0.000 0.000 0.000; N 0.171 2.130 -0.632; C 0.071 3.029 0.530; C -1.394 3.381 0.806; C -2.271 2.197 1.097; C -3.532 2.197 1.647; N -3.938 0.882 1.666; C -2.950 0.125 1.154; N -1.922 0.888 0.798; C 0.697 2.310 1.733; O 0.765 1.028 1.620; O 1.063 2.945 2.727; H 1.096 2.207 -1.062; H -0.504 2.391 -1.355; H 0.624 3.964 0.360; H -1.439 4.090 1.646; H -1.776 3.921 -0.077; H -4.158 3.006 2.012; H -3.005 -0.957 1.064; O 1.710 -0.360 -0.636; O -0.895 -0.381 -1.559; O -0.328 -1.475 1.073; H -4.828 0.533 2.016; H 2.485 -0.299 -0.057; H -1.620 0.109 -1.974; H -0.525 -1.427 2.020", "its_clusters_with_outer_waters": [{"hydrogen_bonds_given_to_the_outer_waters": 3, "hydrogen_bonds_taken_from_them": 6, "ωB97M-V_charge_on_them_e": -0.19, "B3LYP-D4_bonds_to_the_centre_Å": {"carboxyl O of C₆H₈N₃O₂": [2.123], "ring N (like atom 4) of C₆H₈N₃O₂": [2.229], "amine N of C₆H₈N₃O₂": [2.248], "OH": [1.804, 1.826, 1.903]}, "ωB97M-V_chemical_potential_less_that_with_no_outer_waters_kJ_per_mol": -5.0}], "the_first_cluster's_B3LYP-D4_atoms_Å": "Ti 0.000 0.000 0.000; N 0.336 2.185 -0.408; C 0.316 2.966 0.838; C -1.123 3.360 1.193; C -2.048 2.198 1.411; C -3.270 2.204 2.040; N -3.749 0.916 1.954; C -2.841 0.166 1.306; N -1.795 0.910 0.958; C 0.930 2.102 1.942; O 0.902 0.840 1.729; O 1.381 2.630 2.974; H 1.260 2.249 -0.841; H -0.325 2.571 -1.086; H 0.912 3.884 0.748; H -1.112 3.995 2.090; H -1.499 3.991 0.369; H -3.824 3.001 2.529; H -2.958 -0.897 1.116; O 1.776 -0.329 -0.598; O -0.782 -0.179 -1.616; O -0.400 -1.566 0.849; H -4.635 0.578 2.327; H 2.529 -0.197 0.026; H -0.587 0.368 -2.422; H -0.188 -1.861 1.777; O 0.028 1.297 -3.743; H -0.257 2.222 -3.686; H 0.977 1.303 -3.466; O 2.502 -0.761 3.232; H 2.670 -0.198 4.020; H 1.880 -0.202 2.706; O 0.390 -3.916 -0.390; H 0.026 -3.080 -0.014; H 1.177 -3.611 -0.893; O 2.585 -2.672 -1.610; H 2.612 -2.629 -2.577; H 2.234 -1.787 -1.311; O 4.062 -0.101 0.988; H 4.475 -0.906 0.594; H 3.683 -0.380 1.850; O 3.906 2.355 -0.441; H 3.979 1.544 0.103; H 3.532 2.035 -1.285; O 2.573 1.094 -2.717; H 3.199 0.593 -3.262; H 2.299 0.478 -1.982; O 1.136 -4.923 2.047; H 2.096 -5.050 2.065; H 0.932 -4.621 1.123; O 1.381 5.374 3.377; H 1.359 4.401 3.222; H 0.965 5.491 4.244; O 0.352 -2.543 3.256; H 0.674 -3.411 2.915; H 1.164 -2.001 3.385; O 2.641 1.336 5.064; H 2.146 1.809 4.353; H 2.021 1.279 5.807; O 5.019 -2.324 -0.342; H 4.189 -2.549 -0.828; H 5.212 -3.101 0.205"}], "run_times": ["a search by a learned potential (OrbMol-v2, with a cheap continuum), with single points by B3LYP-D4 in C-PCM water in PySCF, 2 runs (3 to 18 atoms): 18 to 147 s each on 8 vCPUs (AMD EPYC).", "relaxation of the likeliest forms by B3LYP-D4 in C-PCM water, in PySCF, 4 runs (15 to 20 atoms): 50 to 511 s each on 8 vCPUs (AMD EPYC, Intel Xeon).", "a search by a learned potential (OrbMol-v2, with a cheap continuum), with single points and forces by B3LYP-D4 in C-PCM water in PySCF (18 atoms): 146 s on 8 vCPUs (Intel Xeon).", "relaxation of the likeliest forms by B3LYP-D4 in C-PCM water, in PySCF (3 atoms): 17 s on 4 vCPUs (AMD EPYC).", "vibrations by B3LYP-D4 in C-PCM water, in PySCF, 3 runs (3 to 12 atoms): 5 to 366 s each on 4 vCPUs (AMD EPYC).", "def2-TZVPD single points in PySCF, in four functionals in SMD water, and in ωB97M-V also in C-PCM and a vacuum, 8 runs (3 to 20 atoms): 11 to 541 s each on 4 vCPUs (AMD EPYC, Intel Xeon).", "vibrations by B3LYP-D4 in C-PCM water, in PySCF, 4 runs (15 to 29 atoms): 216 to 1,976 s each on 16 vCPUs (AMD EPYC, Intel Xeon).", "a search for forms with more bound waters by a learned potential (OrbMol-v2, with a cheap continuum), with single points by B3LYP-D4 in C-PCM water in PySCF, 2 runs (18 to 29 atoms): 66 to 112 s each on 8 vCPUs (AMD EPYC, Intel Xeon).", "a search of outer waters by a learned potential (OrbMol-v2, with a cheap continuum), 12 runs (45 to 62 atoms): 400 to 1,660 s each on 32 vCPUs (AMD EPYC, Intel Xeon).", "relaxation with outer waters by B3LYP-D4 in C-PCM water, in PySCF, 19 runs (45 to 56 atoms): 397 to 1,223 s each on 16 vCPUs (AMD EPYC, Intel Xeon).", "a search of outer waters by a learned potential (OrbMol-v2, with a cheap continuum), with a closed-shell stand-in for the centre, 9 runs (45 to 62 atoms): 612 to 1,769 s each on 32 vCPUs (AMD EPYC, Intel Xeon).", "def2-TZVPD single points in PySCF, in three functionals in SMD water, 8 runs (45 to 51 atoms): 791 to 1,201 s each on 16 vCPUs (AMD EPYC).", "vibrations with outer waters by B3LYP-D4 in C-PCM water, in PySCF, 14 runs (51 to 62 atoms): 1,324 to 3,500 s each on 32 vCPUs (AMD EPYC, Intel Xeon).", "a search by a learned potential (OrbMol-v2, with a cheap continuum), with single points by B3LYP-D4 in C-PCM water in PySCF (20 atoms): 245 s on 16 vCPUs (AMD EPYC).", "a search by a learned potential (OrbMol-v2, with a cheap continuum), with single points and forces by B3LYP-D4 in C-PCM water in PySCF, 2 runs (20 to 35 atoms): 313 to 1,077 s each on 16 vCPUs (AMD EPYC).", "def2-TZVPD single points in PySCF, in three functionals in SMD water, 4 runs (56 to 62 atoms): 729 to 2,015 s each on 32 vCPUs (AMD EPYC, Intel Xeon).", "relaxation of the likeliest forms by B3LYP-D4 in C-PCM water, in PySCF (29 atoms): 940 s on 16 vCPUs (AMD EPYC).", "def2-TZVPD single points in PySCF, in four functionals in SMD water, and in ωB97M-V also in C-PCM and a vacuum, 4 runs (26 to 29 atoms): 1,065 to 1,122 s each on 8 vCPUs (AMD EPYC, Intel Xeon).", "relaxation with outer waters by B3LYP-D4 in C-PCM water, in PySCF, 2 runs (62 atoms): 1,141 to 2,170 s each on 32 vCPUs (AMD EPYC)."]}